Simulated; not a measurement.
{"formula": "Sc2PtCu2AuAl2", "space_group": "P-4m2", "property": "electric field gradients and quadrupole couplings", "method": {"name": "r²SCAN", "program": "dft", "known_error": "These runs use's own PAW data, which differ from the ground state's."}, "notes": ["The gradients are for atoms at rest. Vzz is the tensor's principal value of largest size. A coupling is the size of eQVzz/h, for the isotope's tabulated quadrupole moment Q (Stone, IAEA, INDC(NDS)-0833, 2021). A site's number counts its element's sites in the structure's order.", "Spin–orbit coupling is left out, which can move the gradients at and beside Pt and Au. In our tests it moved some heavy elements' by next to nothing, and Bi's in Bi₂Se₃ by over half.", "We haven't compared a gradient at Pt with measurement, so the known error doesn't cover it."], "caution": "Some of these results are doubtful; see the notes after them.", "structure": {"cell": {"a": 4.461, "c": 6.333}, "sites": [["Sc", "2g", 0, 0.5, 0.2462], ["Pt", "1a", 0, 0, 0], ["Cu", "1b", 0.5, 0.5, 0], ["Cu", "1d", 0, 0, 0.5], ["Au", "1c", 0.5, 0.5, 0.5], ["Al", "2g", 0, 0.5, 0.7579]], "relaxed_in": "r²SCAN", "starting_structure": "a calculated one from the Open Quantum Materials Database"}, "values": {"sites": {"Sc": {"Vzz_1e21_V_per_m2": -0.67, "asymmetry": 0.84, "isotope": "45Sc", "quadrupole_coupling_size_MHz": 3.59, "highest_NQR_line_MHz": 0.711}, "Pt": {"Vzz_1e21_V_per_m2": 1.15, "asymmetry": 0.0}, "Cu1": {"Vzz_1e21_V_per_m2": 0.43, "asymmetry": 0.0, "isotope": "63Cu", "quadrupole_coupling_size_MHz": 2.28, "highest_NQR_line_MHz": 1.14}, "Cu2": {"Vzz_1e21_V_per_m2": -0.31, "asymmetry": 0.0, "isotope": "63Cu", "quadrupole_coupling_size_MHz": 1.67, "highest_NQR_line_MHz": 0.836}, "Au": {"Vzz_1e21_V_per_m2": -1.5, "asymmetry": 0.0, "Vzz_axis": "along c", "isotope": "197Au", "quadrupole_coupling_size_MHz": 19.8, "highest_NQR_line_MHz": 9.92}, "Al": {"Vzz_1e21_V_per_m2": -0.34, "asymmetry": 0.64, "isotope": "27Al", "quadrupole_coupling_size_MHz": 1.19, "highest_NQR_line_MHz": 0.334}}}, "ground_state": {"method": "r²SCAN", "program": "dft", "energy_above_hull_meV_per_atom": 70, "magnetic_order": "none"}, "notes_on_the_results": {"notes": ["At Au, a coarser mesh of k-points changes the gradient by 7%.", "By Löwdin's projections in the DFT code, Au's d orbitals hold 9.55 electrons, and dxy + dx²−y² − (dxz + dyz)/2 − dz² is 0.00, with z along the axis of Vzz. These counts move charge from anions to cations, so they compare only between sites with like neighbours, and to about 0.03 electron. A positive imbalance makes Vzz more positive, but uneven p orbitals, which aren't counted, often outweigh it.", "The gradient at Pt is what is left of large parts that cancel.", "The gradient at Au is less sure than the known error says. Those of linear gold(I) were 11 to 38% too small, and those of square-planar gold(III) up to 1.9 mm/s off, most of all where the measured one is near zero.", "At Sc, Pt, Cu1, Cu2 and Al, a coarser mesh of k-points may change the gradient by up to a quarter, or by 0.04 × 10²¹ V/m² where it is small.", "Where the asymmetry is near 1, Vzz's sign and axis say little."]}, "run_times": {"this_property": ["r²SCAN single point with electric field gradients (8 atoms, 2,916 k-points): 88 s on 4 vCPUs (Intel Xeon).", "r²SCAN single point with electric field gradients on a coarser k-mesh as a check (8 atoms, 1,372 k-points): 32 s on 4 vCPUs (Intel Xeon).", "r²SCAN single point (8 atoms, 720 k-points): 33 s on 4 vCPUs (AMD EPYC).", "Together these used 10 vCPU-minutes."]}}